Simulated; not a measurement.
{"formula": "RbSr(CO3)F", "space_group": "P-6m2", "property": "relaxed structure and formation energy", "method": {"name": "r²SCAN", "program": "dft", "known_error": "On oxides and halides in our tests, it missed measured formation enthalpies by 0.07 eV per atom and volumes by 1% on average. Its competing phases and elements may have used any of our builds. Put on one zero, their energies agreed within 0.13 meV per atom in nine of ten, but about one magnetic run in fifty ended in another state."}, "notes": ["A learned potential took the relaxation's first steps, and DFT finished it. No distortion of lower symmetry was looked for, except any that an order of spins or orbitals brings, so the crystal may be unstable against one.", "The hull is built from a list of measured and predicted phases of these elements, in the same method. Most of those were relaxed by a learned potential and then loosely by DFT, which in a few left the potential's cell as it was.", "Our list of phases has no other structure of this formula, so none was compared.", "The gap in r²SCAN is typically 20 to 30% too narrow, by our tests."], "values": {"formation_energy_eV_per_atom": -2.605, "energy_above_hull_meV_per_atom": 0, "cohesive_energy_eV_per_atom": 5.4, "band_gap_eV": 4.77, "gap_is_direct": true, "least_direct_gap_eV": 4.77, "density_g_per_cm3": 3.6, "volume_Å3_per_atom": 16.6, "magnetic_order": "none", "dimensions_of_bonding": 3, "is_polar": false, "nearest_neighbours_Å": {"C–O": 1.29, "Sr–F": 2.4, "Rb–O": 2.98}, "neighbours": {"Rb": "6 O at 2.98 Å and 3 F at 3.05 Å", "Sr": "2 F at 2.40 Å (180° apart) and 6 O at 2.66 Å [SrF₂O₆ hexagonal bipyramid]", "C": "3 O at 1.29 Å", "O": "1 C at 1.29 Å, 2 Sr at 2.66 Å and 2 Rb at 2.98 Å", "F": "2 Sr at 2.40 Å (180° apart) and 3 Rb at 3.05 Å"}, "shortest_distances_of_other_pairs_Å": {"Rb–Sr": 3.88}, "lowest_mixture_of_other_formulas": [{"formula": "Rb2CO3", "space_group": "P2_1/c", "share_of_atoms": 0.429, "formation_energy_eV_per_atom": -1.885, "structure_is_from": "the Materials Project"}, {"formula": "SrCO3", "space_group": "Pnma", "share_of_atoms": 0.357, "formation_energy_eV_per_atom": -2.464, "structure_is_from": "the Materials Project"}, {"formula": "SrF2", "space_group": "Fm-3m", "share_of_atoms": 0.214, "formation_energy_eV_per_atom": -4.24, "structure_is_from": "the Materials Project"}], "energy_above_that_mixture_meV_per_atom": -9}, "measured": ["Measured at an unlisted temperature: a = 5.300 Å and c = 4.790 Å (Zou et al., Journal of the American Chemical Society, 2011; COD 4107201). The relaxed volume is 0.3% smaller. In the measured cell, the relaxed fractional coordinates put every atom within 0.01 Å of its measured place.", "Measured: volume 16.65 Å³/atom (293 K, diffraction)."], "structure": {"cell": {"a": 5.291, "c": 4.794}, "sites": [["Rb", "1a", 0, 0, 0], ["Sr", "1d", "1/3", "2/3", 0.5], ["C", "1f", "2/3", "1/3", 0.5], ["O", "3k", 0.8073, 0.1927, 0.5], ["F", "1c", "1/3", "2/3", 0]], "relaxed_in": "r²SCAN", "before_relaxation": {"source": "a measured one from the Crystallography Open Database", "space_group": "P-6m2", "cell": {"a": 5.3, "c": 4.79}, "sites": [["Rb", "1a", 0, 0, 0], ["Sr", "1d", "1/3", "2/3", 0.5], ["C", "1f", "2/3", "1/3", 0.5], ["O", "3k", 0.8078, 0.1922, 0.5], ["F", "1c", "1/3", "2/3", 0]]}}, "notes_on_the_results": {"notes": ["Through its 6 O and 2 F, Sr shares edges with 3 C, and corners with 8 Sr. Through its 3 O, C shares edges with 3 Sr. That count leaves out Rb.", "The formation energy is relative to bcc Rb, fcc Sr (ferromagnetic in r²SCAN, unlike the real metal; the moments lower that metal by about 8 meV per Sr atom), graphite, O₂ molecules and F₂ molecules.", "The relaxed crystal is itself among the listed phases, one from the Materials Project, and the Materials Project or the COD lists a sample in its space group.", "No moments survive from a start with parallel spins.", "The band gap is direct, at Γ. The valence bands are as high at A, to within 0.01 eV."]}, "run_times": {"relaxation_and_ground_state": ["r²SCAN single point, 2 runs (7 atoms): 7 s (5×5×5 k-mesh, spin-polarised) and 7 s (392 k-points) on 4 vCPUs (AMD EPYC).", "r²SCAN relaxation (7 atoms, 5×5×5 k-mesh, 5 steps): 9 s on 4 vCPUs (AMD EPYC).", "r²SCAN single point with band energies, 2 runs (7 atoms, 5×5×5 k-mesh): 6 s (bands at 12 k-points) and 8 s (bands at 68 k-points) on 4 vCPUs (AMD EPYC).", "Together these used 2.5 vCPU-minutes."]}}